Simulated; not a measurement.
{"formula": "HfZr4Ru5", "space_group": "P4/mmm", "property": "relaxed structure and formation energy", "method": {"name": "r²SCAN", "program": "dft", "known_error": "On alloys and other crystals with few anions or none in our tests, it missed measured formation enthalpies by 0.05 eV per atom and volumes by 1.5% on average. Its competing phases and elements may have used any of our builds. Put on one zero, their energies agreed within 0.13 meV per atom in nine of ten, but about one magnetic run in fifty ended in another state."}, "notes": ["A learned potential took the relaxation's first steps, and DFT finished it. No distortion of lower symmetry was looked for, except any that an order of spins or orbitals brings, so the crystal may be unstable against one.", "The values with spin–orbit coupling rest on a further run, with no atom moved. All the others leave it out.", "The hull is built from a list of measured and predicted phases of these elements, in the same method. Most of those were relaxed by a learned potential and then loosely by DFT, which in a few left the potential's cell as it was.", "In our tests the cohesive energies of 22 transition metals missed by 0.4 eV per atom on average, and a compound carries its elements' errors in proportion.", "The states at the Fermi level are averaged over about 0.1 eV.", "A label such as Zr1 counts that element's sites, in the structure's order.", "The formation energy is relative to hcp Hf, ω-Zr (lower in r²SCAN than its usual form) and hcp Ru.", "Our list of phases has no other structure of this formula, so none was compared."], "structure": {"cell": {"a": 3.252, "c": 16.275}, "sites": [["Hf", "1a", 0, 0, 0], ["Zr", "2g", 0, 0, 0.1994], ["Zr", "2g", 0, 0, 0.3998], ["Ru", "1d", 0.5, 0.5, 0.5], ["Ru", "2h", 0.5, 0.5, 0.0985], ["Ru", "2h", 0.5, 0.5, 0.2993]], "relaxed_in": "r²SCAN", "before_relaxation": {"source": "a calculated one from the Open Quantum Materials Database", "space_group": "P4/mmm", "cell": {"a": 3.267, "c": 16.35}, "sites": [["Hf", "1a", 0, 0, 0], ["Zr", "2g", 0, 0, 0.1992], ["Zr", "2g", 0, 0, 0.3998], ["Ru", "1d", 0.5, 0.5, 0.5], ["Ru", "2h", 0.5, 0.5, 0.098], ["Ru", "2h", 0.5, 0.5, 0.2991]]}}, "values": {"formation_energy_eV_per_atom": -0.748, "energy_above_hull_meV_per_atom": 1, "cohesive_energy_eV_per_atom": 6.81, "band_gap_eV": 0.0, "states_at_fermi_level_per_eV_per_atom": 0.26, "unenhanced_sommerfeld_coefficient_mJ_per_K2_per_mol_of_atoms": 0.61, "density_g_per_cm3": 10.12, "volume_Å3_per_atom": 17.21, "magnetic_order": "none", "formation_energy_with_spin_orbit_eV_per_atom": -0.75, "band_gap_with_spin_orbit_eV": 0.0, "states_at_fermi_level_with_spin_orbit_per_eV_per_atom": 0.26, "dimensions_of_bonding": 3, "is_polar": false, "nearest_neighbours_Å": {"Hf–Ru": 2.8, "Zr–Ru": 2.82}, "neighbours": {"Hf": "8 Ru at 2.80 Å, 2 Zr at 3.24 Å and 4 Hf at 3.25 Å", "Zr1": "8 Ru (4 at 2.82 and 4 at 2.83 Å), 1 Hf at 3.24 Å and 5 Zr (4 at 3.25 and 1 at 3.26 Å)", "Zr2": "8 Ru at 2.82 Å and 6 Zr (4 at 3.25 and 2 at 3.26 Å)", "Ru1": "8 Zr at 2.82 Å and 6 Ru (4 at 3.25 and 2 at 3.27 Å)", "Ru2": "4 Hf at 2.80 Å, 4 Zr at 2.83 Å and 6 Ru (1 at 3.21, 4 at 3.25 and 1 at 3.27 Å)", "Ru3": "8 Zr at 2.82 Å and 6 Ru (4 at 3.25 and 2 at 3.27 Å)"}, "lowest_mixture_of_other_formulas": [{"formula": "ZrRu", "space_group": "Pm-3m", "share_of_atoms": 0.6, "formation_energy_eV_per_atom": -0.72, "structure_is_from": "the Materials Project"}, {"formula": "HfZrRu2", "space_group": "Fm-3m", "share_of_atoms": 0.4, "formation_energy_eV_per_atom": -0.79, "structure_is_from": "the Materials Project"}], "energy_above_that_mixture_meV_per_atom": 1}, "notes_on_the_results": {"notes": ["The relaxed crystal is itself among the listed phases, one from OQMD.", "No lower state came from starting with parallel spins.", "Its electrons could fill whole bands, but these overlap the next by at least 1.57 eV."]}, "run_times": {"relaxation_and_ground_state": ["The learned potential PET-MAD, first guess at the structure, which DFT may not use (10 atoms): 18 s on 4 vCPUs (AMD EPYC).", "r²SCAN single point, 5 runs (10 atoms): from 8 s (50 k-points, spin-polarised) to 18 s (256 k-points, spin-polarised, light settings) on 4 vCPUs (AMD EPYC), summing to 72 s.", "r²SCAN relaxation (10 atoms, 256 k-points, 5 steps): 7 s on 16 vCPUs (AMD EPYC).", "r²SCAN single point with band energies (10 atoms, 288 k-points, bands at 141 k-points): 12 s on 16 vCPUs (AMD EPYC).", "r²SCAN single point with density of states (10 atoms, 100 k-points, 800-point k-mesh for the density of states): 20 s on 4 vCPUs (AMD EPYC).", "r²SCAN+SOC single point with density of states (10 atoms, 100 k-points, 800-point k-mesh for the density of states): 24 s on 16 vCPUs (AMD EPYC).", "Together these used 19 vCPU-minutes."]}}